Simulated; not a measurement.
{"material": "amorphous SiO₂/largely crystalline HfO₂ with an oxide layer of 75% Mo and 25% Ge", "family": "dipole layers between amorphous silica and largely crystalline hafnia", "design": {"dopant": "Ge", "codopant": "Mo", "share": 75}, "added_cations_1e14_per_cm2": {"Ge": 1.81, "Mo": 5.44}, "method": "Learned potentials made this structure. NEP89 quenched the two films, and PET-MAD relaxed them, and then, with every mass set to 25 u, melted the middle of the stack at 5000 K, held it at 3200 K for 4.5 ps, cooled it to 1400 K in 9 ps and then to 100 K, and relaxed it. r²SCAN at 500 eV (PAW, Γ point, dipole correction) then relaxed it for up to 12 steps, towards 0.12 eV/Å. Atoms tagged 0 stayed where the potentials put them, and those tagged 2 moved as one body. The undoped stacks' and crystalline oxides' values were calculated beforehand in the DFT code, with the same PAW files. A threshold shift is the vacuum step of a blank, which is the same stack with a layer of HfO₂, less this stack's.", "check_against_measurements": "This method missed its check: for six elements, differences between mean shifts were 0.32 V off, where 0.25 was allowed and predicting no change gives 0.44. That supports a large change's direction, and not its size. The other quantities are unchecked. No measured shift was compared for Ge. No measured shift was compared for Mo.", "limits": "There is no silicon channel, gate metal or fixed charge, and the layer was put at the interface by hand. The potentials have no explicit long-range electrostatics. PET-MAD's energies favour large dipoles more than r²SCAN's do, so it probably exaggerates differences between layers. The slab's free faces can set its gap. The melt's height is fixed by an assumed volume for each oxide, which the added thickness mostly repeats.", "note": "This is one small glass. Its step scatters from glass to glass by 0.6 to 1.2 V, depending on the layer, so only the mean of many is a prediction. A state's shares are as the DFT code divides it among the atoms, and another division would give other shares.", "zero_of_the_shifts": "The blank only adds HfO₂ to HfO₂, which should shift nothing, yet its vacuum step lies 0.26 ± 0.05 V from that of the stack with no layer, for an unknown cause. So the zero of these shifts is unsure by about that much, and those from the blank were mostly more negative than the measured ones. This layer's mean shift is negative from the blank and positive from the stack with no layer, so the calculation doesn't show which way it moves a threshold.", "threshold_shift_of_all_cells_V": {"mean": -0.179, "standard_error": 0.084, "cells": 123, "mean_from_the_stack_with_no_layer": 0.086}, "r2SCAN": {"vacuum_step_hafnia_less_silica_eV": -0.252, "slab_gap_eV": 2.352, "highest_filled_state_shares": {"Si": 0.0, "O": 0.95, "Hf": 0.05, "Ge": 0.0, "Mo": 0.0}, "lowest_empty_state_shares": {"Si": 0.0, "O": 0.38, "Hf": 0.04, "Ge": 0.0, "Mo": 0.57}, "threshold_shift_V": -0.145, "largest_force_left_eV_per_angstrom": 0.052, "dopants": {"Ge": {"effective_coordination_number": 4.42, "oxygen_bond_angstrom": 1.796, "share_of_its_oxygens_on_Si": 0.22, "share_of_its_oxygens_on_Hf": 0.78}, "Mo": {"effective_coordination_number": 4.11, "oxygen_bond_angstrom": 1.804, "share_of_its_oxygens_on_Si": 0.25, "share_of_its_oxygens_on_Hf": 0.54}}, "Si_O_Si_bridges": 43, "oxygens_on_one_Si": 10, "O_O_bonds": 0}, "structure_from_the_learned_potentials": {"cell_angstrom": [10.5, 10.5, 31.0], "elements": "Si O O Si Si Si Si O O Si Si O Si O O O O O O Si O O Si O O O O Si O Si O Si O O O O O O Si O O O Si O Si O Si Si O Si O Si Si O O Si O O O O O O O Si O Si O O O O O O O O O O Hf O O O O O O Hf Hf O Hf Hf Hf Hf O Hf O O Hf Hf Hf O O O O O O Hf Hf O O O O O O O Hf O O Hf O O O O O Hf O Hf O O O O O O O Hf O Hf O Hf Hf O O O Hf O Hf Hf O Ge O O O O O Mo Mo Ge O O O O O Mo O O O Mo O O O Mo Mo O O O O O", "tags": "111001111100101010001101100110101000101010111000011100101001101101110101111211211211111112111211211121221121112122111221211122121221121121112211111111111111111111111111111111", "positions_angstrom": [[9.443, 0.613, 13.358], [3.886, 4.149, 10.649], [2.061, 7.504, 13.091], [3.596, 3.694, 6.412], [5.059, 10.08, 8.232], [7.456, 4.774, 11.772], [0.852, 7.231, 12.022], [9.132, 10.406, 11.95], [9.954, 2.137, 13.126], [8.83, 6.35, 13.808], [6.963, 6.134, 8.0], [6.933, 4.547, 8.29], [9.714, 9.436, 10.79], [4.485, 0.013, 5.022], [6.957, 6.253, 11.37], [4.47, 0.942, 7.536], [3.643, 10.245, 11.744], [0.477, 1.61, 7.679], [4.698, 9.013, 7.084], [1.615, 8.083, 6.871], [3.914, 5.646, 12.758], [10.156, 5.695, 9.161], [4.222, 6.594, 6.365], [0.195, 3.724, 11.166], [7.925, 3.812, 10.556], [10.227, 4.294, 7.021], [6.672, 10.283, 8.399], [4.51, 9.106, 10.979], [1.537, 1.468, 11.719], [5.058, 1.201, 6.019], [8.461, 4.968, 12.993], [3.952, 9.093, 5.621], [9.978, 10.377, 9.501], [4.401, 7.62, 5.084], [2.312, 8.982, 5.662], [0.42, 6.954, 6.799], [10.08, 6.922, 12.96], [8.428, 6.353, 7.297], [4.19, 3.093, 9.432], [5.656, 6.439, 7.108], [0.555, 8.602, 11.19], [4.059, 3.789, 7.96], [3.077, 1.199, 11.316], [3.325, 1.736, 9.801], [7.186, 3.252, 9.202], [4.502, 2.638, 5.568], [7.608, 0.792, 7.5], [0.862, 3.185, 7.496], [8.03, 2.126, 8.371], [7.11, 7.696, 10.621], [9.166, 5.885, 15.303], [0.699, 4.806, 10.062], [9.959, 5.845, 7.538], [2.048, 3.235, 6.396], [8.592, 8.291, 10.578], [10.395, 0.1, 7.933], [6.744, 7.264, 9.122], [1.39, 3.783, 8.923], [3.802, 5.15, 5.764], [4.27, 9.564, 9.478], [6.106, 8.846, 11.21], [8.996, 0.065, 7.071], [1.718, 3.574, 13.35], [3.61, 7.216, 12.765], [0.916, 9.347, 7.672], [0.725, 2.752, 12.345], [5.754, 2.62, 9.599], [3.813, 7.69, 11.232], [6.688, 1.162, 6.184], [1.307, 6.008, 11.015], [2.917, 7.122, 7.28], [7.544, 0.259, 16.995], [7.52, 8.252, 17.823], [1.351, 1.705, 19.273], [1.027, 8.427, 21.496], [6.714, 0.144, 25.978], [5.349, 6.675, 21.427], [4.875, 8.258, 20.282], [8.644, 5.92, 24.338], [1.28, 3.651, 21.311], [4.879, 8.031, 17.672], [9.908, 3.88, 23.597], [5.024, 0.815, 16.734], [2.85, 8.437, 20.812], [5.095, 2.758, 17.438], [9.314, 10.121, 21.344], [3.162, 1.252, 20.201], [9.914, 5.092, 16.934], [0.166, 2.231, 22.669], [5.242, 5.721, 24.848], [9.767, 2.179, 20.768], [5.557, 2.165, 23.026], [3.832, 2.892, 19.121], [3.554, 9.312, 24.806], [5.854, 9.956, 21.147], [10.248, 5.897, 23.01], [7.581, 7.499, 23.632], [3.789, 10.182, 21.825], [8.067, 5.507, 17.9], [6.508, 8.283, 22.099], [6.626, 4.722, 25.822], [0.519, 3.74, 15.894], [0.346, 7.421, 24.102], [5.474, 9.763, 24.788], [1.479, 8.124, 17.992], [6.226, 5.913, 23.067], [7.388, 2.587, 23.888], [1.411, 4.415, 18.715], [6.366, 1.518, 21.21], [3.653, 7.415, 22.49], [1.966, 2.384, 23.723], [9.104, 7.431, 22.29], [2.718, 0.455, 23.55], [6.04, 7.791, 24.958], [7.606, 3.709, 20.741], [7.829, 1.648, 19.816], [6.326, 2.606, 15.659], [6.36, 0.176, 23.171], [4.6, 4.007, 23.825], [4.688, 7.955, 13.706], [3.488, 6.452, 25.35], [2.892, 4.002, 22.68], [3.87, 2.334, 21.823], [0.237, 10.498, 20.081], [8.523, 9.178, 24.249], [9.867, 0.712, 23.693], [10.272, 8.878, 18.799], [8.879, 2.308, 25.927], [2.159, 9.753, 19.408], [1.815, 5.546, 23.315], [4.434, 1.198, 24.374], [3.263, 4.907, 19.155], [4.854, 4.963, 17.873], [8.156, 0.836, 24.808], [4.648, 0.233, 19.358], [10.131, 9.162, 22.939], [8.28, 3.963, 25.023], [9.537, 5.596, 20.743], [1.481, 0.792, 21.71], [6.678, 6.119, 19.892], [2.438, 7.579, 24.106], [1.433, 9.51, 23.854], [6.146, 6.541, 17.618], [5.736, 9.788, 17.874], [9.338, 0.66, 18.699], [6.176, 7.844, 14.64], [9.496, 3.767, 18.759], [3.924, 5.111, 21.046], [9.677, 9.203, 16.263], [6.176, 3.957, 12.426], [4.014, 2.148, 12.237], [6.448, 0.881, 15.15], [8.78, 9.576, 17.65], [0.507, 3.21, 19.691], [8.136, 0.708, 14.323], [6.749, 2.564, 18.477], [7.662, 7.516, 13.731], [6.196, 9.342, 15.544], [0.137, 10.235, 14.027], [1.395, 10.478, 15.4], [6.138, 6.453, 15.681], [0.74, 1.025, 16.552], [0.464, 6.609, 17.36], [8.22, 5.006, 19.782], [4.101, 3.65, 14.267], [2.508, 5.519, 15.435], [5.476, 0.758, 13.806], [2.216, 3.874, 15.246], [4.391, 3.896, 12.564], [7.081, 10.171, 19.524], [2.641, 0.869, 14.662], [2.088, 9.023, 16.33], [3.164, 3.096, 16.527], [2.611, 6.992, 19.275]]}, "structure_after_r2SCAN": {"cell_angstrom": [10.5, 10.5, 31.0], "elements": "Si O O Si Si Si Si O O Si Si O Si O O O O O O Si O O Si O O O O Si O Si O Si O O O O O O Si O O O Si O Si O Si Si O Si O Si Si O O Si O O O O O O O Si O Si O O O O O O O O O O Hf O O O O O O Hf Hf O Hf Hf Hf Hf O Hf O O Hf Hf Hf O O O O O O Hf Hf O O O O O O O Hf O O Hf O O O O O Hf O Hf O O O O O O O Hf O Hf O Hf Hf O O O Hf O Hf Hf O Ge O O O O O Mo Mo Ge O O O O O Mo O O O Mo O O O Mo Mo O O O O O", "tags": "111001111100101010001101100110101000101010111000011100101001101101110101111211211211111112111211211121221121112122111221211122121221121121112211111111111111111111111111111111", "positions_angstrom": [[9.59, 0.581, 13.395], [3.874, 4.086, 10.666], [2.182, 7.478, 13.088], [3.596, 3.694, 6.412], [5.059, 10.08, 8.232], [7.529, 4.757, 11.778], [0.957, 7.199, 12.04], [9.26, 10.377, 11.991], [10.102, 2.107, 13.174], [8.994, 6.205, 13.859], [6.963, 6.134, 8.0], [6.933, 4.547, 8.29], [9.8, 9.417, 10.805], [4.485, 0.013, 5.022], [7.081, 6.261, 11.41], [4.47, 0.942, 7.536], [3.685, 10.162, 11.734], [0.477, 1.61, 7.679], [4.698, 9.013, 7.084], [1.615, 8.083, 6.871], [3.932, 5.534, 12.827], [10.173, 5.684, 9.168], [4.222, 6.594, 6.365], [0.296, 3.723, 11.212], [7.979, 3.814, 10.535], [10.227, 4.294, 7.021], [6.672, 10.283, 8.399], [4.594, 9.043, 10.989], [1.624, 1.421, 11.707], [5.058, 1.201, 6.019], [8.547, 4.875, 12.999], [3.952, 9.093, 5.621], [10.024, 10.368, 9.512], [4.401, 7.62, 5.084], [2.312, 8.982, 5.662], [0.42, 6.954, 6.799], [10.208, 6.816, 12.978], [8.428, 6.353, 7.297], [4.201, 3.068, 9.43], [5.656, 6.439, 7.108], [0.63, 8.576, 11.222], [4.059, 3.789, 7.96], [3.156, 1.133, 11.299], [3.374, 1.68, 9.777], [7.203, 3.258, 9.203], [4.502, 2.638, 5.568], [7.608, 0.792, 7.5], [0.862, 3.185, 7.496], [8.03, 2.126, 8.371], [7.191, 7.687, 10.63], [9.399, 5.67, 15.32], [0.733, 4.803, 10.072], [9.959, 5.845, 7.538], [2.048, 3.235, 6.396], [8.67, 8.286, 10.564], [10.395, 0.1, 7.933], [6.767, 7.239, 9.149], [1.39, 3.783, 8.923], [3.802, 5.15, 5.764], [4.331, 9.488, 9.484], [6.198, 8.845, 11.223], [8.996, 0.065, 7.071], [1.936, 3.494, 13.32], [3.729, 7.122, 12.815], [0.916, 9.347, 7.672], [0.864, 2.725, 12.362], [5.773, 2.625, 9.592], [3.983, 7.594, 11.285], [6.688, 1.162, 6.184], [1.386, 6.009, 10.985], [2.917, 7.122, 7.28], [7.795, 0.019, 17.04], [7.769, 7.988, 17.86], [1.555, 1.362, 19.332], [1.203, 8.264, 21.44], [6.945, -0.205, 26.048], [5.577, 6.34, 21.489], [5.103, 7.926, 20.351], [8.875, 5.571, 24.407], [1.529, 3.302, 21.376], [5.128, 7.785, 17.746], [10.139, 3.531, 23.666], [5.24, 0.598, 16.826], [3.078, 8.12, 20.837], [5.344, 2.525, 17.559], [9.506, 9.819, 21.435], [3.379, 0.941, 20.261], [10.161, 4.879, 16.955], [0.395, 1.885, 22.744], [5.472, 5.372, 24.917], [9.997, 1.867, 20.846], [5.783, 1.832, 23.107], [4.042, 2.593, 19.198], [3.785, 8.963, 24.875], [6.088, 9.625, 21.226], [10.47, 5.538, 23.091], [7.811, 7.15, 23.701], [4.014, 9.841, 21.879], [8.337, 5.269, 17.964], [6.705, 7.946, 22.196], [6.857, 4.373, 25.891], [0.776, 3.534, 15.921], [0.577, 7.072, 24.171], [5.705, 9.414, 24.857], [1.769, 7.903, 17.967], [6.435, 5.572, 23.126], [7.619, 2.238, 23.958], [1.625, 4.105, 18.794], [6.607, 1.192, 21.302], [3.822, 7.089, 22.52], [2.197, 2.034, 23.792], [9.337, 7.091, 22.364], [2.949, 0.106, 23.62], [6.27, 7.442, 25.027], [7.877, 3.404, 20.801], [8.071, 1.342, 19.928], [6.51, 2.406, 15.755], [6.59, -0.173, 23.24], [4.831, 3.658, 23.894], [4.841, 7.778, 13.783], [3.718, 6.103, 25.419], [3.119, 3.655, 22.75], [4.101, 1.986, 21.9], [0.472, 10.11, 20.187], [8.753, 8.829, 24.319], [10.097, 0.363, 23.762], [10.555, 8.574, 18.768], [9.109, 1.958, 25.997], [2.438, 9.455, 19.432], [2.045, 5.197, 23.385], [4.665, 0.849, 24.444], [3.473, 4.618, 19.218], [5.139, 4.723, 18.032], [8.387, 0.487, 24.878], [4.886, -0.062, 19.434], [10.354, 8.828, 23.017], [8.511, 3.614, 25.092], [9.826, 5.26, 20.842], [1.717, 0.479, 21.777], [6.974, 5.831, 19.998], [2.668, 7.23, 24.175], [1.663, 9.161, 23.923], [6.405, 6.295, 17.699], [5.981, 9.549, 17.942], [9.545, 0.306, 18.822], [6.323, 7.643, 14.731], [9.726, 3.478, 18.817], [4.135, 4.792, 21.104], [9.878, 8.939, 16.258], [6.215, 3.966, 12.375], [4.152, 2.04, 12.196], [6.607, 0.691, 15.221], [9.014, 9.318, 17.671], [0.73, 2.881, 19.753], [8.288, 0.612, 14.367], [6.986, 2.251, 18.58], [7.833, 7.376, 13.855], [6.353, 9.159, 15.61], [0.295, 10.216, 14.078], [1.399, 10.526, 15.554], [6.317, 6.24, 15.757], [0.514, 0.897, 16.684], [0.802, 6.359, 17.3], [8.501, 4.709, 19.854], [4.298, 3.452, 14.277], [2.721, 5.325, 15.385], [5.608, 0.62, 13.891], [2.48, 3.66, 15.288], [4.437, 3.804, 12.567], [7.296, 9.858, 19.592], [2.525, 1.194, 14.961], [2.221, 9.093, 16.398], [3.461, 3.077, 16.654], [2.829, 6.704, 19.296]]}, "run_times": ["melt and quench of 2 cells with the learned potential PET-MAD, 64 runs (174 atoms): 3,781 to 7,024 s each on 4 vCPUs (AMD EPYC, Intel Xeon).", "r²SCAN relaxation, 128 runs (174 atoms): 132 to 1,080 s each on 16 vCPUs (AMD EPYC, Intel Xeon).", "HSE06 single point, 3 runs (174 atoms): 662 to 1,084 s each on 16 vCPUs (AMD EPYC, Intel Xeon)."]}